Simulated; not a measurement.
{"material": "amorphous SiO₂/largely crystalline HfO₂ with an oxide layer of 50% Ge and 50% La, at 3.6×10¹⁴ cations/cm²", "family": "thinner and thicker dipole layers between amorphous silica and largely crystalline hafnia", "design": {"dopant": "La", "codopant": "Ge", "share": 50, "cations": 4}, "added_cations_1e14_per_cm2": {"Ge": 1.81, "La": 1.81}, "method": "Learned potentials made this structure. NEP89 quenched the two films, and PET-MAD relaxed them, and then, with every mass set to 25 u, melted the middle of the stack at 5000 K, held it at 3200 K for 4.5 ps, cooled it to 1400 K in 9 ps and then to 100 K, and relaxed it. r²SCAN at 500 eV (PAW, Γ point, dipole correction) then relaxed it for up to 12 steps, towards 0.12 eV/Å. Atoms tagged 0 stayed where the potentials put them, and those tagged 2 moved as one body. The undoped stacks' and crystalline oxides' values were calculated beforehand in the DFT code, with the same PAW files. A threshold shift is the vacuum step of a blank, which is the same stack with a layer of HfO₂, less this stack's. The blank's layer has as many cations as this one. What HSE06 adds to the blank is taken from a blank with eight. No cell was tested for whether bonds still join the silica to the hafnia.", "check_against_measurements": "At this dose the method failed its check. With La, Al and Y, mean shifts from the blank were 0.165 V off, where predicting no shift gives 0.166, though the three came out in the measured order. From the stack with no layer, which wasn't the check's zero, they were 0.05 V off. The measured values were interpolated or scaled from other doses, and the other elements and quantities are unchecked at this one. No measured shift was compared for Ge. Measured with La alone, in other stacks: −55 mV for each 10¹⁴/cm² (Suarez-Segovia et al., IEEE Electron Device Letters), and −0.35 V from a cap of unknown dose (Sato et al., VLSI Symposium 2008).", "limits": "There is no silicon channel, gate metal or fixed charge, and the layer was put at the interface by hand. The potentials have no explicit long-range electrostatics. PET-MAD's energies favour large dipoles more than r²SCAN's do, so it probably exaggerates differences between layers. The slab's free faces can set its gap. The melt's height is fixed by an assumed volume for each oxide, which the added thickness mostly repeats.", "note": "This is one small glass. Its step scatters from glass to glass by 0.6 to 1.2 V, depending on the layer, so only the mean of many is a prediction. A state's shares are as the DFT code divides it among the atoms, and another division would give other shares.", "zero_of_the_shifts": "The blank only adds HfO₂ to HfO₂, which should shift nothing, yet its vacuum step lies 0.21 ± 0.05 V from that of the stack with no layer, for an unknown cause. So the zero of these shifts is unsure by about that much, and those from the blank were mostly more negative than the measured ones.", "threshold_shift_of_all_cells_V": {"mean": -0.225, "standard_error": 0.069, "cells": 127, "mean_from_the_stack_with_no_layer": -0.007}, "r2SCAN": {"vacuum_step_hafnia_less_silica_eV": -0.129, "slab_gap_eV": 3.743, "highest_filled_state_shares": {"Si": 0.0, "O": 0.96, "Hf": 0.04, "Ge": 0.0, "La": 0.0}, "lowest_empty_state_shares": {"Si": 0.06, "O": 0.53, "Hf": 0.25, "Ge": 0.12, "La": 0.04}, "threshold_shift_V": -1.227, "largest_force_left_eV_per_angstrom": 0.095, "dopants": {"Ge": {"effective_coordination_number": 4.45, "oxygen_bond_angstrom": 1.807, "share_of_its_oxygens_on_Si": 0.12, "share_of_its_oxygens_on_Hf": 0.88}, "La": {"effective_coordination_number": 5.99, "oxygen_bond_angstrom": 2.468, "share_of_its_oxygens_on_Si": 0.18, "share_of_its_oxygens_on_Hf": 0.91}}, "Si_O_Si_bridges": 44, "oxygens_on_one_Si": 8, "O_O_bonds": 0}, "structure_from_the_learned_potentials": {"cell_angstrom": [10.5, 10.5, 28.0], "elements": "Si Si O O O O Si Si O Si Si Si O O Si O O O O O Si Si Si O Si Si O O Si Si O Si O O O O O Si Si O O O O O O O O O O O Si O Si O O O Si O O O Si O O O O O O O O Si Si O O O O O O O O Hf Hf O Hf Hf O O Hf O O Hf Hf O O O Hf O O O O O O O Hf O O Hf Hf Hf Hf O O Hf Hf O O O Hf Hf O O O O O O Hf O O Hf Hf O O O O Hf O O Hf O O O Hf O Hf O Ge O O La O O O O Ge O La", "tags": "01010001011101111101010101100000111011110001101110110101101000011001101012222211222222211221121212121111111222211221222111212212121221111122111111111111111", "positions_angstrom": [[0.085, 1.847, 6.296], [0.973, 8.054, 9.296], [5.733, 1.923, 8.958], [1.401, 2.951, 11.379], [9.48, 2.924, 5.664], [9.494, 8.159, 6.236], [8.336, 3.964, 6.291], [0.39, 8.819, 15.174], [6.788, 7.422, 6.006], [3.036, 2.928, 11.331], [6.84, 1.463, 10.073], [2.981, 0.109, 12.533], [6.843, 3.628, 5.717], [4.003, 6.789, 11.804], [4.747, 8.167, 11.31], [3.608, 4.178, 12.178], [6.323, 8.434, 11.863], [0.798, 8.642, 10.818], [8.656, 5.58, 6.187], [5.672, 7.196, 14.917], [0.212, 9.227, 6.587], [0.506, 4.258, 11.056], [4.4, 2.756, 8.563], [6.644, 1.576, 15.739], [8.275, 7.118, 6.668], [8.896, 7.034, 9.597], [1.335, 0.082, 12.337], [4.267, 8.167, 5.224], [3.259, 9.254, 5.974], [3.869, 7.798, 8.343], [1.657, 8.867, 5.863], [5.261, 3.991, 5.978], [7.198, 4.524, 12.201], [8.346, 5.809, 10.44], [0.215, 5.44, 15.571], [4.216, 2.88, 5.353], [3.8, 9.39, 11.814], [7.707, 9.261, 11.342], [8.378, 5.56, 12.018], [3.56, 3.229, 9.828], [1.594, 2.156, 5.746], [10.28, 0.24, 6.1], [2.362, 7.375, 8.771], [4.771, 8.056, 9.681], [3.33, 0.17, 14.102], [8.092, 7.309, 8.288], [8.369, 1.768, 9.609], [3.504, 1.479, 11.818], [6.466, 2.178, 11.465], [3.715, 9.208, 7.545], [6.854, 3.05, 12.744], [8.601, 8.367, 10.391], [5.203, 6.975, 5.903], [5.69, 3.261, 13.813], [8.313, 3.641, 7.872], [10.338, 10.387, 15.113], [0.248, 9.349, 12.21], [0.012, 2.103, 7.897], [10.444, 6.801, 9.246], [4.516, 6.73, 7.343], [3.172, 1.799, 6.024], [5.078, 5.465, 5.278], [3.427, 1.845, 7.634], [1.579, 5.507, 11.218], [10.115, 3.81, 9.782], [3.462, 0.288, 5.467], [4.916, 3.97, 7.59], [9.077, 9.789, 12.244], [6.948, 10.405, 10.481], [9.313, 2.744, 8.765], [2.916, 5.647, 12.242], [0.502, 9.185, 8.205], [4.82, 7.746, 17.407], [4.31, 4.193, 20.963], [1.833, 2.437, 22.721], [4.642, 5.942, 22.775], [9.892, 2.435, 22.775], [1.833, 5.94, 22.721], [5.335, 4.749, 16.459], [7.74, 7.443, 14.83], [3.199, 9.439, 21.248], [7.082, 9.441, 22.719], [5.787, 7.688, 22.349], [0.536, 4.185, 22.35], [4.31, 0.69, 20.964], [1.782, 7.69, 20.762], [0.535, 7.686, 22.349], [5.661, 10.179, 17.929], [1.297, 3.588, 14.221], [0.538, 0.686, 22.35], [8.45, 9.438, 21.248], [8.276, 2.439, 19.211], [5.723, 5.807, 18.961], [9.562, 0.687, 20.963], [4.021, 0.787, 18.573], [7.032, 7.686, 20.762], [9.66, 7.826, 15.649], [1.833, 9.438, 22.721], [0.474, 7.396, 18.107], [7.084, 5.941, 22.722], [2.98, 6.405, 16.202], [3.114, 9.446, 18.99], [1.945, 4.032, 18.504], [2.466, 3.902, 16.515], [5.715, 2.185, 18.668], [2.406, 7.735, 18.001], [6.535, 4.041, 18.78], [3.198, 5.942, 21.248], [5.785, 0.688, 22.35], [4.641, 9.439, 22.774], [7.08, 2.438, 22.72], [6.672, 3.626, 15.505], [8.428, 0.762, 15.185], [9.893, 5.936, 22.772], [1.782, 4.189, 20.765], [0.55, 8.458, 13.544], [8.449, 2.436, 21.249], [8.449, 5.937, 21.247], [4.639, 2.442, 22.776], [0.928, 2.15, 17.841], [9.701, 2.528, 15.632], [1.692, 8.783, 16.146], [9.56, 4.184, 20.964], [7.937, 9.294, 19.122], [3.199, 2.441, 21.248], [7.032, 0.688, 20.763], [3.174, 2.555, 19.154], [5.784, 4.19, 22.351], [9.813, 4.04, 14.341], [7.03, 4.19, 20.765], [8.343, 6.139, 19.062], [1.782, 0.691, 20.763], [9.56, 7.688, 20.96], [6.746, 7.488, 18.668], [7.447, 9.485, 14.829], [10.466, 4.559, 18.104], [7.264, 0.613, 18.634], [7.626, 7.109, 16.863], [4.311, 7.691, 20.961], [9.892, 9.436, 22.774], [9.592, 6.317, 17.377], [8.383, 6.847, 12.961], [9.579, 2.728, 17.697], [2.75, 5.896, 18.92], [1.979, 5.062, 15.244], [3.595, 0.867, 16.7], [8.173, 2.487, 13.626], [1.712, 1.56, 15.607], [8.684, 0.812, 17.199], [2.475, 5.941, 13.764], [9.833, 4.651, 12.26], [7.823, 3.935, 17.242], [4.766, 6.412, 16.242], [8.082, 5.026, 14.868], [5.049, 9.908, 15.596]]}, "structure_after_r2SCAN": {"cell_angstrom": [10.5, 10.5, 28.0], "elements": "Si Si O O O O Si Si O Si Si Si O O Si O O O O O Si Si Si O Si Si O O Si Si O Si O O O O O Si Si O O O O O O O O O O O Si O Si O O O Si O O O Si O O O O O O O O Si Si O O O O O O O O Hf Hf O Hf Hf O O Hf O O Hf Hf O O O Hf O O O O O O O Hf O O Hf Hf Hf Hf O O Hf Hf O O O Hf Hf O O O O O O Hf O O Hf Hf O O O O Hf O O Hf O O O Hf O Hf O Ge O O La O O O O Ge O La", "tags": "01010001011101111101010101100000111011110001101110110101101000011001101012222211222222211221121212121111111222211221222111212212121221111122111111111111111", "positions_angstrom": [[0.085, 1.847, 6.296], [0.941, 8.016, 9.272], [5.733, 1.923, 8.958], [1.364, 2.884, 11.357], [9.48, 2.924, 5.664], [9.494, 8.159, 6.236], [8.336, 3.964, 6.291], [0.179, 8.45, 15.087], [6.788, 7.422, 6.006], [2.992, 2.867, 11.311], [6.849, 1.271, 9.961], [2.834, 0.038, 12.471], [6.843, 3.628, 5.717], [3.905, 6.748, 11.886], [4.629, 8.12, 11.319], [3.566, 4.11, 12.161], [6.182, 8.52, 11.84], [0.715, 8.615, 10.768], [8.656, 5.58, 6.187], [5.414, 6.987, 14.922], [0.212, 9.227, 6.587], [0.464, 4.188, 11.078], [4.4, 2.756, 8.563], [6.399, 1.195, 15.482], [8.275, 7.118, 6.668], [8.865, 6.881, 9.588], [1.18, -0.004, 12.364], [4.267, 8.167, 5.224], [3.259, 9.254, 5.974], [3.869, 7.798, 8.343], [1.657, 8.867, 5.863], [5.261, 3.991, 5.978], [7.205, 4.045, 11.873], [8.315, 5.584, 10.322], [0.013, 5.038, 15.585], [4.216, 2.88, 5.353], [3.615, 9.314, 11.728], [7.62, 9.17, 11.238], [8.242, 5.25, 11.893], [3.549, 3.204, 9.824], [1.594, 2.156, 5.746], [10.28, 0.24, 6.1], [2.362, 7.375, 8.771], [4.739, 7.979, 9.7], [3.202, 0.062, 14.028], [8.092, 7.309, 8.288], [8.356, 1.769, 9.602], [3.394, 1.383, 11.748], [6.432, 1.616, 11.481], [3.715, 9.208, 7.545], [6.818, 2.673, 12.62], [8.529, 8.056, 10.582], [5.203, 6.975, 5.903], [5.623, 3.0, 13.608], [8.313, 3.641, 7.872], [10.122, 10.019, 15.063], [0.106, 9.255, 12.166], [0.012, 2.103, 7.897], [10.422, 6.75, 9.201], [4.516, 6.73, 7.343], [3.172, 1.799, 6.024], [5.078, 5.465, 5.278], [3.427, 1.845, 7.634], [1.506, 5.452, 11.262], [10.133, 3.784, 9.756], [3.462, 0.288, 5.467], [4.916, 3.97, 7.59], [8.949, 9.77, 12.151], [7.055, 10.162, 10.068], [9.313, 2.744, 8.765], [2.837, 5.557, 12.296], [0.502, 9.185, 8.205], [4.625, 7.198, 17.518], [4.053, 3.585, 20.944], [1.576, 1.83, 22.702], [4.385, 5.335, 22.756], [9.635, 1.828, 22.757], [1.576, 5.332, 22.703], [5.046, 4.414, 16.152], [7.529, 7.078, 14.806], [2.942, 8.832, 21.229], [6.825, 8.833, 22.701], [5.53, 7.081, 22.331], [0.279, 3.577, 22.332], [4.053, 0.083, 20.945], [1.525, 7.082, 20.743], [0.278, 7.078, 22.33], [5.455, 9.719, 17.77], [1.127, 3.28, 14.171], [0.281, 0.078, 22.332], [8.193, 8.831, 21.229], [8.051, 1.872, 19.179], [5.488, 5.149, 18.872], [9.305, 0.079, 20.944], [3.798, 0.228, 18.545], [6.775, 7.078, 20.744], [9.452, 7.425, 15.5], [1.576, 8.83, 22.702], [0.234, 6.917, 18.058], [6.827, 5.333, 22.703], [2.73, 6.017, 16.243], [2.91, 8.882, 18.986], [1.694, 3.482, 18.497], [2.226, 3.484, 16.508], [5.486, 1.602, 18.675], [2.177, 7.194, 18.027], [6.336, 3.422, 18.786], [2.942, 5.334, 21.229], [5.528, 0.081, 22.331], [4.384, 8.831, 22.756], [6.823, 1.83, 22.701], [6.45, 3.296, 15.394], [8.232, 0.387, 15.078], [9.636, 5.329, 22.754], [1.525, 3.581, 20.746], [0.346, 8.238, 13.414], [8.192, 1.828, 21.23], [8.192, 5.329, 21.229], [4.382, 1.834, 22.757], [0.666, 1.646, 17.807], [9.533, 2.13, 15.586], [1.46, 8.377, 16.057], [9.303, 3.577, 20.945], [7.662, 8.7, 19.081], [2.942, 1.833, 21.229], [6.775, 0.08, 20.745], [2.916, 1.975, 19.124], [5.527, 3.582, 22.332], [9.639, 3.651, 14.295], [6.772, 3.582, 20.746], [8.096, 5.531, 19.023], [1.525, 0.083, 20.744], [9.303, 7.08, 20.942], [6.502, 6.862, 18.649], [7.283, 9.11, 14.757], [10.216, 4.052, 18.074], [7.051, 0.028, 18.604], [7.437, 6.631, 16.824], [4.054, 7.083, 20.942], [9.635, 8.828, 22.756], [9.376, 5.818, 17.343], [8.003, 6.462, 12.896], [9.325, 2.234, 17.648], [2.484, 5.344, 18.921], [1.778, 4.695, 15.248], [3.317, 0.374, 16.695], [8.119, 2.153, 13.521], [1.499, 1.161, 15.57], [8.37, 0.362, 17.093], [2.344, 5.679, 13.824], [9.748, 4.481, 12.242], [7.538, 3.379, 17.161], [4.521, 6.083, 16.169], [7.912, 4.65, 14.818], [4.899, 9.653, 15.45]]}, "run_times": ["melt and quench of 2 cells with the learned potential PET-MAD, 64 runs (155 atoms): 2,180 to 5,433 s each on 4 vCPUs (AMD EPYC, Intel Xeon).", "r²SCAN relaxation, 128 runs (155 atoms): 104 to 811 s each on 16 vCPUs (AMD EPYC, Intel Xeon).", "HSE06 single point, 4 runs (155 atoms): 494 to 588 s each on 16 vCPUs (AMD EPYC)."]}